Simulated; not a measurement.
{"formula": "Pd12PtSb3", "space_group": "P4/mmm", "property": "optical response and colour of a metal", "method": {"name": "r²SCAN", "program": "dft", "known_error": "In our tests on 21 metals, its reflectance near 633 nm missed the measured one by 4 percentage points in the median, but by 19 to 28 in copper, TiN and AuAl₂, and in an earlier test by 38 in VN."}, "notes": ["The spectrum is that of independent particles, without local fields or spin–orbit coupling. The free electrons' damping isn't calculated, but taken as 0.1 eV. The transitions between bands are smeared by 0.1 eV, and their lifetimes, which would smooth peaks and dips, are left out.", "A reflectance is a flat surface's at normal incidence, and the colour is that of its mirror reflection in daylight. They and ε are means over polarisations. The film is free-standing and has that mean ε, and the sunlight is AM1.5G. The sphere is far smaller than the wavelength, and a value for a range is a mean over photon energy. The dip is the lowest clear local minimum from 390 to 750 nm, and its place is only rough.", "The lowest plasmon is taken as the first energy at which ε₁ rises through zero with an ε₂ under 2, or under 5 if that zero is sharp."], "values": {"unscreened_plasma_energy_of_free_electrons_eV": 2.44, "least_unscreened_plasma_energy_over_polarisations_eV": 2.14, "polarisation_of_plasmon_and_onset": "across c", "lowest_plasmon_eV": null, "interband_onset_eV": null, "reflectance_percent": {"450 nm": 63, "550 nm": 67, "633 nm": 63, "650 nm": 62}, "permittivity_at_633_nm": {"ε1": -5.1, "ε2": 31}, "dip_in_reflectance": {"wavelength_nm": 660, "reflectance_percent": 62}, "interband_ε2": {"0.5 eV": 93, "0.75 eV": 95, "1 eV": 72, "1.25 eV": 45, "1.5 eV": 34, "2 eV": 31, "3 eV": 12, "5 eV": 6.0}, "plasmonic_quality_−ε1/ε2_at_633_nm": 0.17, "colour_CIELAB": {"L*": 85, "a*": -2, "b*": 2, "C*": 3}, "sunlight_absorbed_by_an_opaque_piece_percent": 33, "daylight_through_a_10_nm_film_percent": 17, "width_of_hyperbolic_range_eV": 0.0, "absorption_of_a_small_sphere_in_water_um2_per_um3": {"400 to 700 nm": 14, "700 to 1350 nm": 3.6}, "mean_interband_ε2_from_800_to_2500_nm": 67}, "structure": {"cell": {"a": 3.99, "c": 16.019}, "sites": [["Pd", "1a", 0, 0, 0], ["Pd", "1b", 0, 0, 0.5], ["Pd", "2g", 0, 0, 0.2527], ["Pd", "4i", 0, 0.5, 0.1227], ["Pd", "4i", 0, 0.5, 0.3754], ["Pt", "1c", 0.5, 0.5, 0], ["Sb", "1d", 0.5, 0.5, 0.5], ["Sb", "2h", 0.5, 0.5, 0.2373]], "relaxed_in": "r²SCAN", "starting_structure": "a calculated one from the Alexandria database"}, "ground_state": {"method": "r²SCAN", "program": "dft", "energy_above_hull_meV_per_atom": 34, "magnetic_order": "none"}, "notes_on_the_results": {"notes": ["The free electrons' plasma energy is 2.44 eV (2.6 across c and 2.1 along c). The plasmon is given for light polarised across c, where the crystal conducts best. That polarisation's ε₁ first rises through zero at 0.21 eV, but with an ε₂ of 135 that is too damped to count as a plasmon. That polarisation has no plasmon up to 24 eV.", "For light polarised across c, the ε₂ of the transitions between bands is already over 1 at 0.3 eV, the lowest energy that is looked at, so no onset is given.", "At 633 nm, depending on the polarisation, it reflects 64% across c and 62% along c, a contrast of 2 points.", "The absorption of a small sphere of it in water has no strong, clear peak between 0.5 and 5 eV, but rises to 71 μm² per μm³ by 5 eV. The sphere's plasmon needs ε₁ near −3.5 and a small ε₂.", "From 7.19 eV to 7.25 eV, ε₁ is negative for one polarisation and positive for another. But to count as hyperbolic it has to be larger in size than ε₂ in both, and no such range is 0.05 eV wide. Within that stretch it comes nearest at 7.20 eV, where ε is −0.02 + 3.9i across c and 0.02 + 3.4i along c."]}, "run_times": {"this_property": ["r²SCAN single point with independent-particle optics (16 atoms, 256 k-points, 128-point k-mesh for the optics, 283 bands, k·p interpolation between the k-points): 7.9 min on 4 vCPUs (Intel Xeon)."]}}